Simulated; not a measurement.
{"formula": "Ba2Zn2Bi3", "space_group": "Cmcm", "property": "Bader charges", "method": {"name": "r²SCAN+rVV10, with Bader's analysis of the density", "program": "our DFT code", "known_error": "In our tests on over 100 crystals, our DFT code's and VASP's mean charges of an element differed by 0.01 e in the median, and by about 0.3 e at most, in perchlorates, where our DFT code's match a calculation with all the electrons."}, "notes": ["Sites are numbered by element in the order of the structure's list, and are given only where an element's atoms differ by 0.05 e or more.", "A Bader charge is not an oxidation state: in a salt it's usually smaller, and in an alloy it also counts how the atoms share the space.", "Our own script averages the atoms' charges, and gives any maximum of the density on a bond between two like atoms of a non-metal or metalloid to those atoms.", "Electrons between the atoms, as in an electride, count as an atom's unless the density has a maximum there.", "The values leave out spin–orbit coupling."], "values": {"mean_charges_e": {"Ba": 1.22, "Zn": 0.02, "Bi": -0.83}, "charges_of_unlike_sites_e": {"Bi1": -0.67, "Bi2": -0.91}, "mean_basin_volumes_Å3": {"Ba": 29.0, "Zn": 19.2, "Bi": 40.8}}, "structure": {"cell": {"a": 5.295, "b": 23.278, "c": 7.108}, "sites": [["Ba", "4c", 0, 0.0278, 0.25], ["Ba", "4c", 0, 0.836, 0.25], ["Zn", "8f", 0, 0.3015, 0.5647], ["Bi", "4c", 0, 0.2179, 0.25], ["Bi", "8f", 0, 0.4172, 0.029]], "relaxed_in": "r²SCAN+rVV10", "starting_structure": "a calculated one from the Alexandria database"}, "ground_state": {"method": "r²SCAN+rVV10", "program": "our DFT code", "energy_above_hull_meV_per_atom": 70, "magnetic_order": "none"}, "notes_on_the_results": {"notes": ["The remaining notes are on the crystal's structure and ground state.", "Spin–orbit coupling takes the ground state's density of states at the Fermi level from 0.22 to 0.27 per eV per atom."]}, "run_times": {"this_property": ["Our DFT code, r²SCAN+rVV10 single point with Bader charges (14 atoms, 240 k-points): 21 s on 16 vCPUs (Intel Xeon)."]}}